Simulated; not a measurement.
{"formula": "SrSn4(PO4)6", "space_group": "R-3", "property": "band gap under pressure", "method": {"name": "r²SCAN, from cells of slightly less and more volume with the shape and atoms relaxed, at 0 K", "program": "dft", "known_error": "In our tests of r²SCAN on nine mostly stiff crystals without moments, the gap's dE/d ln V was on average 1.0 eV from the measured one and its dE/dP 7 meV per GPa, though a soft crystal's error per GPa can be many times that."}, "notes": ["The slopes leave out spin–orbit coupling, which can change them.", "The remaining notes are on the crystal's structure and ground state.", "The gap in r²SCAN is typically 20 to 30% too narrow, by our tests."], "caution": "Some of these results are doubtful; see the notes after them.", "values": {"gap_slope_with_pressure_meV_per_GPa": null, "gap_slope_with_log_volume_eV": null, "least_direct_gap_slope_with_log_volume_eV": null, "hydrostatic_bulk_modulus_GPa": 65.4}, "structure": {"cell": {"a": 8.338, "c": 23.307}, "sites": [["Sr", "3a", 0, 0, 0], ["Sn", "6c", 0, 0, 0.1481], ["Sn", "6c", 0, 0, 0.3493], ["P", "18f", 0.0011, 0.2901, 0.7488], ["O", "18f", 0.009, 0.8023, 0.194], ["O", "18f", 0.0349, 0.2001, 0.0889], ["O", "18f", 0.0846, 0.2255, 0.3994], ["O", "18f", 0.0895, 0.2326, 0.7007]], "relaxed_in": "r²SCAN", "starting_structure": "a guess, made by putting other elements into another crystal's structure, and relaxing or resizing it with learned potentials"}, "ground_state": {"method": "r²SCAN", "program": "dft", "energy_above_hull_meV_per_atom": 0, "band_gap_eV": 4.62, "band_gap_with_spin_orbit_eV": 4.62, "magnetic_order": "none"}, "notes_on_the_results": {"notes": ["With 2% less and more volume (steps of 0.02 in ln V), and the shape and atoms relaxed, the pressure changes by +1.34 and −1.28 GPa, which is a bulk modulus of 65.4 GPa. Each 1% of volume changes a by 0.47% and c by 0.07%.", "The r²SCAN gap changes by +108 meV when squeezed and by −128 meV when stretched. Those make no single slope. The squeezed side alone gives a dE/d ln V of −5.40 eV and the stretched side −6.41, and neither counts as a result.", "The least direct gap changes by +108 meV when squeezed and by −123 meV when stretched. Those make no single slope. The squeezed side alone gives a dE/d ln V of −5.41 eV and the stretched side −6.16, and neither counts as a result."]}, "run_times": {"this_property": ["r²SCAN relaxation in a fixed cell, 5 runs (35 atoms, 98 k-points): from 19 s (4 steps) to 35 s (6 steps) on 16 vCPUs (AMD EPYC), summing to 2.2 min.", "r²SCAN single point with band energies, 3 runs (35 atoms, 25 k-points): from 12 s (bands at 30 k-points) to 18 s (bands at 31 k-points) on 16 vCPUs (AMD EPYC), summing to 43 s.", "Together these used 47 vCPU-minutes."]}}